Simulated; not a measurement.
{"formula": "Th2SbON", "space_group": "I-4m2", "property": "band gap", "method": {"name": "HSE06, without phonons or spin–orbit coupling, but for the values that name the coupling", "program": "our DFT code", "known_error": "In our tests on 27 semiconductors to which it gave under 1 eV, HSE06 missed the measured gap by 0.2 eV on average."}, "notes": ["HSE06's band edges were sought on its k-mesh, at points where the ground state's bands lie at or near their edges, and where its own levels pointed to a narrower gap. So a place that symmetry doesn't fix is usually taken from those bands, and is only rough.", "The change that spin–orbit coupling makes to the gap is from HSE06 made self-consistent with it.", "In our tests on 16 gaps under 4 eV, HSE06 with the coupling was 0.2 eV narrower than measured on average, and it can be 1 eV narrower in an ionic crystal.", "Coordinates of k are in the reciprocal axes of the conventional cell."], "structure": {"cell": {"a": 4.051, "c": 12.916}, "sites": [["Th", "4e", 0, 0, 0.3449], ["Sb", "2a", 0, 0, 0], ["O", "2c", 0, 0.5, 0.25], ["N", "2d", 0, 0.5, 0.75]], "relaxed_in": "r²SCAN", "starting_structure": "a calculated one from the Alexandria database"}, "values": {"band_gap_eV": 0.99, "gap_type": "indirect", "valence_top_at": "near k = (0.16, 0, 0)", "conduction_bottom_at": "Γ", "least_direct_gap_eV": 1.02, "least_direct_gap_at": "Γ", "band_gap_with_spin_orbit_eV": 0.71, "gap_type_with_spin_orbit": "direct, or nearly so", "least_direct_gap_with_spin_orbit_eV": 0.71}, "ground_state": {"method": "r²SCAN", "program": "our DFT code", "energy_above_hull_meV_per_atom": 8, "band_gap_eV": 0.79, "band_gap_with_spin_orbit_eV": 0.54, "magnetic_order": "none"}, "repeats": [{"of": "relaxation and ground state", "report": ["VASP relaxed Th₂SbON again in r²SCAN, from our DFT code's structure but with its own starting spins, with VASP's own PAW files and energies of the elements. Our DFT code's values are in brackets.", "It has space group I-4m2, with a = 4.053 Å (4.051 Å), c = 12.920 Å (12.916 Å).", "Formation energy: −2.461 eV per atom (−2.462).", "Volume: 21.22 Å³ per atom (21.20).", "Gap in HSE06: 0.98 eV (0.99).", "Gap in r²SCAN: 0.80 eV (0.79).", "For the gap, VASP ran HSE06 on a coarse k-mesh. Its gap is corrected by the change in our DFT code's from that mesh to the ground state's, which is −0.02 eV."], "run_times": {"this_calculation": ["The learned potential PET-OMat, finite-difference Hessian to precondition DFT's relaxation (5 atoms): 7 s on 4 vCPUs (Intel Xeon).", "Our DFT code, HSE06 single point with band energies (5 atoms, 32 k-points, bands at 2 k-points): 9 s on 16 vCPUs (Intel Xeon)."]}}], "notes_on_the_results": {"notes": ["At their nearest, the two edges' k-points lie 0.24 Å⁻¹ apart.", "The remaining notes are on the crystal's structure and ground state.", "The crystal lies 8 meV per atom above another structure of this formula, one from our own calculations in space group Cmme."]}, "run_times": {"this_property": ["Our DFT code, HSE06 single point with band energies, 2 runs (5 atoms): 9 s (32 k-points, bands at 1 k-point) and 12 s (147 k-points, bands at 5 k-points) on 16 vCPUs.", "Our DFT code, HSE06+SOC single point with band energies (5 atoms, 32 k-points, bands at 1 k-point): 37 s on 16 vCPUs (Intel Xeon).", "Together these used 15 vCPU-minutes."]}}